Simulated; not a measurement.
{"formula": "PbMn3I8", "space_group": "R-3m", "property": "altermagnetism and spin splitting", "method": {"name": "r²SCAN+U+rVV10 (U = 1.7 eV on Mn)", "program": "dft", "known_error": "Its classing of a given order agreed with a second analysis for all 137 antiferromagnets in our tests, so it is as sure as the calculated order and structure."}, "notes": ["The values leave out spin–orbit coupling.", "The remaining notes are on the crystal's structure and ground state.", "In our tests on five chlorides and bromides, the gap in r²SCAN with a U was up to 1.5 eV too narrow.", "With spin–orbit coupling a gap in r²SCAN+U+rVV10 is usually too narrow, so it needn't be nearer the real one than the gap without.", "r²SCAN+U+rVV10 can choose the wrong magnetic order, or give one to a crystal that really has none."], "caution": "The crystal's structure or ground state is in some doubt; see the notes after the results.", "structure": {"cell": {"a": 8.545, "c": 20.715}, "sites": [["Pb", "3a", 0, 0, 0], ["Mn", "9e", 0.5, 0, 0], ["I", "6c", 0, 0, 0.2538], ["I", "18h", 0.1549, 0.8451, 0.5835]], "relaxed_in": "r²SCAN+U+rVV10 (U = 1.7 eV on Mn)", "starting_structure": "a calculated one from the Alexandria database"}, "values": {"is_altermagnet": false, "largest_spin_moment_within_a_sphere_μB": 4.65}, "ground_state": {"method": "r²SCAN+U+rVV10", "program": "dft", "energy_above_hull_meV_per_atom": 23, "magnetic_order": "antiferromagnetic"}, "notes_on_the_results": {"notes": ["In the calculated order, spins are parallel out to 4.27 Å, and opposed in all of the Mn–Mn pairs at 7.33 Å and in none at 7.40 Å. The real crystal's pattern can be another.", "It isn't an altermagnet, since a translation takes one spin's atoms to the other's, which makes the two spins' bands the same at every k-point. None of the orders that were searched is one.", "The remaining notes are on the crystal's structure and ground state.", "The crystal's relaxation began in space group C2/m with 12 atoms in the primitive cell, and ended within 0.03 Å of the higher symmetry of space group R-3m.", "The ground state's band edges weren't searched for again with spin–orbit coupling, so its gap with that may be too wide."]}}